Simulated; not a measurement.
{"formula": "Sr4Al6WO16", "space_group": "I-43m", "property": "Pockels effect", "method": {"name": "r²SCAN perturbation theory for χ⁽²⁾, the Raman tensors, the Born charges and the vibrations at Γ, in a clamped cell at 0 K and at low optical frequency", "program": "The DFT code, with our own scripts for combining those by Veithen, Gonze and Ghosez's formula", "known_error": "In our tests of χ⁽²⁾, from which the electrons' part follows, on 17 crystals with gaps over 1.5 eV in r²SCAN, a main entry was typically 15% from the one measured with infrared light and at worst 3 times it, in NaNO₂, and small entries were far rougher."}, "notes": ["The electrons' response keeps r²SCAN's own gap, which is about 4.2 eV on its k-mesh, though a mesh can miss the band edges. The electrons' part of r doesn't rest on the vibrations, and is given for its own best directions.", "The values leave out spin–orbit coupling.", "The remaining notes are on the crystal's structure and ground state.", "In a wide-gap oxide of Ti, V, Nb, Ta, Mo or W, the gap in r²SCAN is typically 0 to 15% below the measured edge of absorption, by our tests."], "caution": "Some of these results are doubtful; see the notes after them.", "values": {"largest_r_pm_per_V": null, "largest_n3r_pm_per_V": null, "largest_n3r_over_the_permittivity_along_the_field_pm_per_V": null, "largest_electrons_part_pm_per_V": 0.15, "refractive_index": 1.614}, "structure": {"cell": {"a": 9.533}, "sites": [["Sr", "8c", 0.2469, 0.2469, 0.2469], ["Al", "12d", 0.25, 0.5, 0], ["W", "2a", 0, 0, 0], ["O", "8c", 0.3927, 0.3927, 0.3927], ["O", "24g", 0.1583, 0.1583, 0.4965]], "relaxed_in": "r²SCAN", "starting_structure": "a calculated one from the Materials Project"}, "ground_state": {"method": "r²SCAN", "program": "dft", "energy_above_hull_meV_per_atom": 22, "magnetic_order": "none"}, "notes_on_the_results": {"notes": ["No r is given. A vibration at Γ is imaginary, at 69i cm⁻¹, so in r²SCAN the crystal would distort, unless zero-point motion or heat holds it. The ions' response is given only at a minimum. That vibration's kinetic energy is 95% O. Moving the atoms along the vibration at 69i cm⁻¹ would lower the space group to I-4, R3 or Cm, or further, depending on how its components are combined."]}, "run_times": {"this_property": ["r²SCAN DFPT Raman tensors and χ⁽²⁾ with their ground state (27 atoms, 2×2×2 k-mesh, 3×3×3 k-mesh for the density and further k-points of its own for the field's response): 48 s on 16 vCPUs (AMD EPYC).", "r²SCAN DFPT Γ-point phonons, permittivity and Born charges with their ground state (27 atoms, 3×3×3 k-mesh, further k-points of its own for the field's response): 86 s on 16 vCPUs (AMD EPYC).", "Together these used 36 vCPU-minutes."]}}